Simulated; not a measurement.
{"material": "amorphous SiO₂/largely crystalline HfO₂ with an oxide layer of Pr, at 3.6×10¹⁴ cations/cm²", "family": "thinner and thicker dipole layers between amorphous silica and largely crystalline hafnia", "design": {"dopant": "Pr", "codopant": null, "share": 50, "cations": 4}, "added_cations_1e14_per_cm2": {"Pr": 3.63}, "method": "Learned potentials made this structure. NEP89 quenched the two films, and PET-MAD relaxed them, and then, with every mass set to 25 u, melted the middle of the stack at 5000 K, held it at 3200 K for 4.5 ps, cooled it to 1400 K in 9 ps and then to 100 K, and relaxed it. r²SCAN in our DFT code at 500 eV (PAW, Γ point, dipole correction) then relaxed it for up to 12 steps, towards 0.12 eV/Å. Atoms tagged 0 stayed where the potentials put them, and those tagged 2 moved as one body. The undoped stacks' and crystalline oxides' values were calculated beforehand in our DFT code, with the same PAW files. A threshold shift is the vacuum step of a blank, which is the same stack with a layer of HfO₂, less this stack's. The learned potential is poor for open 4f shells, so it melted La in place of Pr, and only the DFT relaxation tells the two apart. There Pr is trivalent, with its 4f electrons held in the core, so their levels are left out of the gap. The blank's layer has as many cations as this one. What HSE06 adds to the blank is taken from a blank with eight. No cell was tested for whether bonds still join the silica to the hafnia.", "check_against_measurements": "At this dose the method failed its check. With La, Al and Y, mean shifts from the blank were 0.165 V off, where predicting no shift gives 0.166, though the three came out in the measured order. From the stack with no layer, which wasn't the check's zero, they were 0.05 V off. The measured values were interpolated or scaled from other doses, and the other elements and quantities are unchecked at this one. No measured shift was compared for Pr.", "limits": "There is no silicon channel, gate metal or fixed charge, and the layer was put at the interface by hand. The potentials have no explicit long-range electrostatics. PET-MAD's energies favour large dipoles more than r²SCAN's do, so it probably exaggerates differences between layers. The slab's free faces can set its gap. The melt's height is fixed by an assumed volume for each oxide, which the added thickness mostly repeats.", "note": "This is one small glass. Its step scatters from glass to glass by 0.6 to 1.2 V, depending on the layer, so only the mean of many is a prediction. A state's shares are as our DFT code divides it among the atoms, and another division would give other shares.", "caution": "Some of these results are doubtful; see the notes after them.", "zero_of_the_shifts": "The blank only adds HfO₂ to HfO₂, which should shift nothing, yet its vacuum step lies 0.21 ± 0.05 V from that of the stack with no layer, for an unknown cause. So the zero of these shifts is unsure by about that much, and those from the blank were mostly more negative than the measured ones.", "threshold_shift_of_all_cells_V": {"mean": -0.309, "standard_error": 0.072, "cells": 127, "mean_from_the_stack_with_no_layer": -0.095}, "r2SCAN": {"vacuum_step_hafnia_less_silica_eV": -0.808, "slab_gap_eV": 4.23, "highest_filled_state_shares": {"O": 0.96, "Si": 0.01, "Hf": 0.03, "Pr": 0.01}, "lowest_empty_state_shares": {"O": 0.39, "Si": 0.0, "Hf": 0.6, "Pr": 0.01}, "threshold_shift_V": -0.179, "largest_force_left_eV_per_angstrom": 1.076, "dopants": {"Pr": {"effective_coordination_number": 5.0, "oxygen_bond_angstrom": 2.392, "share_of_its_oxygens_on_Si": 0.65, "share_of_its_oxygens_on_Hf": 0.47}}, "Si_O_Si_bridges": 42, "oxygens_on_one_Si": 13, "O_O_bonds": 0}, "structure_from_the_learned_potentials": {"cell_angstrom": [10.5, 10.5, 28.0], "elements": "O O O O O O Si O O O O Si O Si O O O O O O Si Si O O O Si O O Si Si O O Si O O O Si Si O O O Si O Si O Si O O O O O Si Si Si O O Si Si O Si O Si O Si O O O Si O O O Si O O O Hf O O O Hf Hf Hf O O O Hf Hf O O O O O O O O O O O Hf O O Hf O Hf O Hf O O Hf Hf O O Hf O O Hf Hf Hf O O O O O Hf Hf Hf O O O O O O Hf O O O Hf Hf O O Hf Hf O O O O O O O Pr Pr Pr O Pr", "tags": "1000110101101101010001000110101111010011010010111001100011011011001000101211222212112122121222211111122121122121211221122221211112122112111222121111111111", "positions_angstrom": [[3.782, 7.985, 14.646], [0.661, 9.747, 8.164], [6.392, 0.08, 5.9], [7.056, 6.276, 7.789], [0.993, 2.552, 14.66], [6.821, 4.163, 9.728], [3.548, 4.322, 8.411], [9.184, 7.273, 13.044], [1.014, 5.761, 5.541], [2.296, 8.52, 9.917], [7.506, 9.963, 10.768], [2.032, 4.522, 5.84], [4.003, 7.082, 11.668], [7.45, 8.776, 9.652], [0.21, 8.219, 6.046], [8.546, 2.147, 9.466], [8.786, 9.761, 6.889], [3.878, 5.298, 9.676], [6.623, 9.384, 8.314], [3.448, 2.837, 9.058], [7.683, 5.137, 8.72], [6.861, 0.349, 11.988], [4.848, 4.446, 7.442], [6.923, 8.059, 5.964], [3.56, 4.6, 5.188], [9.842, 6.982, 9.333], [5.313, 5.01, 12.214], [0.083, 6.417, 7.953], [1.681, 9.884, 9.409], [8.781, 2.547, 7.914], [8.92, 8.313, 9.119], [2.693, 4.781, 11.897], [0.054, 7.731, 12.3], [5.414, 10.251, 12.455], [0.452, 0.403, 5.786], [0.142, 9.34, 12.413], [10.4, 6.648, 6.343], [6.131, 1.59, 6.467], [0.08, 1.641, 12.48], [9.981, 0.402, 14.972], [1.228, 3.154, 5.391], [0.938, 0.265, 12.188], [7.602, 1.926, 7.026], [0.953, 1.858, 6.352], [0.085, 7.192, 10.737], [5.069, 4.354, 5.835], [8.753, 5.829, 9.723], [6.583, 7.615, 10.348], [8.208, 3.685, 18.061], [2.431, 1.623, 6.962], [10.278, 2.245, 7.406], [0.431, 1.495, 15.74], [10.413, 2.938, 13.47], [3.51, 1.493, 8.154], [5.62, 2.829, 5.515], [5.017, 1.381, 7.62], [8.372, 0.183, 14.812], [7.648, 2.934, 10.601], [8.871, 6.285, 5.856], [4.034, 5.507, 11.323], [1.09, 0.34, 10.564], [7.275, 6.494, 6.198], [7.984, 9.229, 15.457], [1.75, 5.327, 13.077], [2.263, 4.556, 7.452], [8.531, 4.134, 7.782], [6.678, 1.83, 11.317], [10.399, 9.663, 6.719], [6.222, 5.468, 5.443], [3.064, 0.186, 8.963], [1.328, 6.922, 12.938], [7.186, 9.444, 6.778], [5.57, 6.72, 17.161], [3.996, 10.226, 22.799], [4.104, 6.612, 19.192], [9.433, 8.682, 18.834], [9.233, 2.579, 20.798], [7.493, 7.786, 22.754], [7.499, 10.228, 22.802], [5.744, 3.827, 22.382], [5.758, 5.029, 18.201], [7.495, 1.168, 21.277], [2.338, 0.102, 13.017], [7.48, 5.948, 19.124], [3.994, 2.533, 22.749], [1.994, 7.266, 15.475], [3.999, 6.413, 21.276], [9.246, 0.049, 20.988], [2.566, 5.426, 14.48], [3.993, 4.976, 22.807], [0.876, 9.135, 18.991], [2.239, 2.573, 20.796], [0.499, 4.973, 22.812], [9.241, 7.827, 20.796], [5.748, 0.05, 20.984], [9.282, 10.485, 17.895], [3.64, 9.132, 18.986], [7.155, 6.342, 14.354], [2.241, 7.481, 18.602], [7.328, 8.973, 18.843], [9.088, 7.406, 17.392], [5.748, 9.078, 22.374], [5.742, 2.576, 20.794], [8.134, 3.493, 15.963], [7.494, 4.978, 22.811], [9.428, 2.109, 18.66], [3.422, 1.437, 18.922], [0.489, 2.531, 22.752], [9.243, 3.828, 22.386], [5.397, 8.248, 18.57], [5.747, 5.297, 20.992], [3.978, 4.094, 18.444], [7.496, 6.416, 21.282], [1.726, 0.96, 16.543], [2.116, 6.183, 17.098], [2.25, 9.075, 22.374], [0.5, 6.41, 21.279], [7.222, 0.073, 17.567], [0.34, 3.901, 18.66], [2.255, 7.822, 20.79], [7.488, 2.534, 22.754], [4.003, 7.784, 22.747], [9.247, 5.3, 20.999], [9.362, 5.445, 18.235], [3.996, 1.164, 21.274], [2.318, 3.146, 18.863], [0.337, 6.623, 19.188], [7.498, 1.345, 19.083], [0.767, 1.354, 19.161], [0.504, 7.781, 22.746], [0.147, 7.721, 15.179], [2.247, 5.295, 20.989], [9.247, 9.079, 22.379], [9.871, 2.342, 16.671], [9.085, 5.268, 16.178], [0.497, 10.222, 22.805], [8.76, 7.284, 15.272], [2.22, 10.447, 18.262], [2.326, 8.761, 16.882], [2.244, 0.047, 20.986], [0.495, 1.163, 21.279], [2.245, 3.826, 22.382], [7.537, 1.25, 15.812], [5.748, 7.825, 20.79], [6.223, 4.216, 16.364], [5.469, 9.746, 17.147], [8.961, 3.108, 14.192], [0.417, 4.408, 12.985], [7.846, 0.347, 13.288], [4.423, 8.86, 10.589], [5.026, 5.876, 14.802], [3.996, 10.113, 14.448], [8.446, 3.766, 11.678], [7.532, 5.825, 12.014]]}, "structure_after_r2SCAN": {"cell_angstrom": [10.5, 10.5, 28.0], "elements": "O O O O O O Si O O O O Si O Si O O O O O O Si Si O O O Si O O Si Si O O Si O O O Si Si O O O Si O Si O Si O O O O O Si Si Si O O Si Si O Si O Si O Si O O O Si O O O Si O O O Hf O O O Hf Hf Hf O O O Hf Hf O O O O O O O O O O O Hf O O Hf O Hf O Hf O O Hf Hf O O Hf O O Hf Hf Hf O O O O O Hf Hf Hf O O O O O O Hf O O O Hf Hf O O Hf Hf O O O O O O O Pr Pr Pr O Pr", "tags": "1000110101101101010001000110101111010011010010111001100011011011001000101211222212112122121222211111122121122121211221122221211112122112111222121111111111", "positions_angstrom": [[3.315, 8.058, 14.328], [0.661, 9.747, 8.164], [6.392, 0.08, 5.9], [7.056, 6.276, 7.789], [0.279, 2.848, 14.284], [6.824, 4.138, 9.715], [3.548, 4.322, 8.411], [8.764, 7.351, 12.678], [1.014, 5.761, 5.541], [2.279, 8.561, 9.95], [7.191, 9.895, 10.748], [2.032, 4.522, 5.84], [4.059, 6.944, 11.826], [7.348, 8.715, 9.638], [0.21, 8.219, 6.046], [8.508, 2.023, 9.408], [8.786, 9.761, 6.889], [3.82, 5.343, 9.64], [6.623, 9.384, 8.314], [3.448, 2.837, 9.058], [7.683, 5.137, 8.72], [6.579, 0.391, 11.891], [4.848, 4.446, 7.442], [6.923, 8.059, 5.964], [3.56, 4.6, 5.188], [9.8, 6.989, 9.309], [5.018, 4.683, 12.133], [0.083, 6.417, 7.953], [1.66, 9.923, 9.433], [8.781, 2.547, 7.914], [8.829, 8.292, 9.119], [2.32, 4.954, 11.679], [-0.291, 7.852, 12.157], [5.117, 10.364, 12.361], [0.452, 0.403, 5.786], [-0.204, 9.45, 12.274], [10.4, 6.648, 6.343], [6.131, 1.59, 6.467], [-0.4, 1.7, 12.219], [9.555, 0.559, 14.906], [1.228, 3.154, 5.391], [0.584, 0.4, 12.123], [7.602, 1.926, 7.026], [0.953, 1.858, 6.352], [0.076, 7.292, 10.653], [5.069, 4.354, 5.835], [8.732, 5.827, 9.736], [6.48, 7.506, 10.258], [7.47, 3.792, 17.738], [2.431, 1.623, 6.962], [10.278, 2.245, 7.406], [-0.141, 1.88, 15.458], [9.719, 3.146, 12.964], [3.51, 1.493, 8.154], [5.62, 2.829, 5.515], [5.017, 1.381, 7.62], [7.958, 0.309, 14.675], [7.607, 2.84, 10.478], [8.871, 6.285, 5.856], [3.837, 5.42, 11.29], [1.026, 0.386, 10.54], [7.275, 6.494, 6.198], [7.443, 9.378, 15.267], [1.317, 5.392, 12.87], [2.263, 4.556, 7.452], [8.531, 4.134, 7.782], [6.529, 1.869, 11.178], [10.399, 9.663, 6.719], [6.222, 5.468, 5.443], [3.064, 0.186, 8.963], [0.94, 7.053, 12.928], [7.186, 9.444, 6.778], [4.869, 6.798, 16.774], [3.256, 10.256, 22.397], [3.404, 6.62, 18.784], [8.692, 8.846, 18.502], [8.492, 2.61, 20.396], [6.752, 7.816, 22.352], [6.758, 10.259, 22.4], [5.003, 3.858, 21.98], [4.98, 5.088, 17.833], [6.755, 1.199, 20.875], [1.835, 0.335, 13.146], [6.694, 6.044, 18.752], [3.254, 2.564, 22.347], [1.445, 7.504, 15.008], [3.258, 6.444, 20.874], [8.505, 0.08, 20.586], [2.106, 5.458, 14.278], [3.253, 5.007, 22.405], [0.181, 9.159, 18.438], [1.498, 2.604, 20.394], [-0.242, 5.003, 22.409], [8.5, 7.858, 20.394], [5.007, 0.081, 20.582], [8.544, 10.624, 17.555], [2.91, 9.13, 18.515], [6.702, 6.428, 14.047], [1.524, 7.545, 18.234], [6.588, 9.087, 18.472], [8.371, 7.512, 17.139], [5.008, 9.109, 21.972], [5.001, 2.607, 20.392], [7.457, 3.673, 15.62], [6.753, 5.008, 22.409], [8.698, 2.212, 18.292], [2.779, 1.388, 18.66], [-0.252, 2.561, 22.35], [8.502, 3.858, 21.984], [4.703, 8.277, 18.18], [5.007, 5.328, 20.59], [3.193, 4.08, 18.014], [6.755, 6.447, 20.88], [1.149, 1.689, 16.499], [1.476, 6.462, 16.638], [1.509, 9.106, 21.972], [-0.241, 6.441, 20.877], [6.494, 0.184, 17.209], [-0.378, 3.939, 18.35], [1.514, 7.853, 20.388], [6.748, 2.565, 22.352], [3.262, 7.814, 22.345], [8.506, 5.331, 20.597], [8.639, 5.513, 17.962], [3.255, 1.195, 20.872], [1.568, 3.046, 18.334], [-0.313, 6.633, 18.814], [6.742, 1.445, 18.713], [0.017, 1.352, 18.799], [-0.236, 7.812, 22.344], [-0.462, 7.925, 14.922], [1.507, 5.326, 20.587], [8.506, 9.11, 21.977], [9.17, 2.602, 16.327], [8.468, 5.404, 15.927], [-0.244, 10.253, 22.403], [8.204, 7.416, 15.062], [1.534, 10.52, 17.84], [1.758, 9.22, 16.214], [1.503, 0.078, 20.583], [-0.246, 1.193, 20.877], [1.504, 3.857, 21.98], [6.973, 1.388, 15.515], [5.008, 7.856, 20.388], [5.506, 4.31, 16.011], [4.753, 9.837, 16.721], [8.306, 3.431, 13.867], [-0.064, 4.603, 12.597], [7.61, 0.451, 13.116], [4.363, 8.797, 10.678], [4.478, 6.011, 14.434], [3.539, 10.221, 14.538], [8.592, 3.65, 11.442], [7.241, 5.727, 11.901]]}, "notes_on_the_results": {"known_limit": "Where our DFT code holds a lanthanide's 4f shell in the core, it uses pslibrary's PAW files with an added f projector. That projector was set by agreement with VASP, so a repeat in VASP isn't wholly independent. "}, "run_times": ["melt and quench of 2 cells with the learned potential PET-MAD, 64 runs (154 atoms): 2,975 to 7,373 s each on 4 vCPUs (AMD EPYC, Intel Xeon).", "r²SCAN relaxation in our DFT code, 128 runs (154 atoms): 126 to 710 s each on 16 vCPUs (AMD EPYC, Intel Xeon).", "HSE06 single point in our DFT code, 4 runs (154 atoms): 412 to 942 s each on 16 vCPUs (AMD EPYC, Intel Xeon)."]}